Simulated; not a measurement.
{"formula": "YZrW4", "space_group": "F-43m", "property": "electric field gradients and quadrupole couplings", "method": {"name": "r²SCAN", "program": "dft", "known_error": "In our tests on 74 crystals, 83 quadrupole couplings of various elements lay typically 10% from the measured ones, and within 25% four times in five, though small ones can be far off."}, "notes": ["The gradients are for atoms at rest. Vzz is the tensor's principal value of largest size.", "Spin–orbit coupling is left out, which can move the gradients at and beside W. In our tests it moved some heavy elements' by next to nothing, and Bi's in Bi₂Se₃ by over half.", "We haven't compared a gradient at W with measurement, so the known error doesn't cover it."], "values": {"sites": {"Y": {"Vzz_1e21_V_per_m2": 0.0}, "Zr": {"Vzz_1e21_V_per_m2": 0.0}, "W": {"Vzz_1e21_V_per_m2": -15.3, "asymmetry": 0.0, "Vzz_axis": "along ⟨111⟩"}}}, "structure": {"cell": {"a": 7.72}, "sites": [["Y", "4a", 0, 0, 0], ["Zr", "4c", 0.25, 0.25, 0.25], ["W", "16e", 0.6252, 0.6252, 0.6252]], "relaxed_in": "r²SCAN", "starting_structure": "a calculated one from the Alexandria database"}, "ground_state": {"method": "r²SCAN", "program": "dft", "energy_above_hull_meV_per_atom": 127, "magnetic_order": "none"}, "notes_on_the_results": {"notes": ["Among the atoms of W, Vzz lies along 4 different directions.", "By Löwdin's projections, W's d orbitals hold 5.06 electrons, and dxy + dx²−y² − (dxz + dyz)/2 − dz² is −0.04, with z along the axis of Vzz. These counts move charge from anions to cations, so they compare only between sites with like neighbours, and to about 0.03 electron. A positive imbalance makes Vzz more positive, but uneven p orbitals, which aren't counted, often outweigh it."]}, "run_times": {"this_property": ["r²SCAN single point with electric field gradients, 2 runs (6 atoms): 19 s (12×12×12 k-mesh) and 33 s (15×15×15 k-mesh) on 4 vCPUs (Intel Xeon).", "r²SCAN single point (6 atoms, 9×9×9 k-mesh): 13 s on 4 vCPUs (Intel Xeon).", "Together these used 4.3 vCPU-minutes."]}}